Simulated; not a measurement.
{"formula": "Rb2NaBi", "space_group": "P6_3/mmc", "property": "electric field gradients and quadrupole couplings", "method": {"name": "r²SCAN+rVV10", "program": "dft", "known_error": "In our tests on 74 crystals, 83 quadrupole couplings of various elements lay typically 10% from the measured ones, and within 25% four times in five, though small ones can be far off."}, "notes": ["The gradients are for atoms at rest. Vzz is the tensor's principal value of largest size. A coupling is the size of eQVzz/h, for the isotope's tabulated quadrupole moment Q (Stone, IAEA, INDC(NDS)-0833, 2021, and for Bi arXiv:2503.19488). The gradients are calculated with harder PAW data than usual, which can change the gradients at elements other than Bi by about a tenth.", "Spin–orbit coupling is left out, which can move the gradients at and beside Bi. In our tests it moved some heavy elements' by next to nothing, and Bi's in Bi₂Se₃ by over half.", "The remaining notes are on the crystal's structure and ground state.", "Without spin–orbit coupling, the gap in r²SCAN+rVV10 of a compound of Pb, Bi or Po can be far wider than the real one, as it is in PbTe and Bi₂Te₃.", "With spin–orbit coupling a gap in r²SCAN+rVV10 is usually too narrow, so it needn't be nearer the real one than the gap without."], "values": {"sites": {"Rb": {"Vzz_1e21_V_per_m2": -1.33, "asymmetry": 0.0, "isotope": "87Rb", "quadrupole_coupling_size_MHz": 4.29, "highest_NQR_line_MHz": 2.14}, "Na": {"Vzz_1e21_V_per_m2": 1.64, "asymmetry": 0.0, "isotope": "23Na", "quadrupole_coupling_size_MHz": 4.11, "highest_NQR_line_MHz": 2.06}, "Bi": {"Vzz_1e21_V_per_m2": -1.65, "asymmetry": 0.0, "Vzz_axis": "along c", "isotope": "209Bi", "quadrupole_coupling_size_MHz": 16.9, "highest_NQR_line_MHz": 2.81}}}, "structure": {"cell": {"a": 5.786, "c": 11.725}, "sites": [["Rb", "4f", "1/3", "2/3", 0.5856], ["Na", "2b", 0, 0, 0.25], ["Bi", "2c", "1/3", "2/3", 0.25]], "relaxed_in": "r²SCAN+rVV10", "starting_structure": "a calculated one, made by putting other elements into a structure from the Materials Project or the Crystallography Open Database and relaxing it with the learned potential PET-OMat"}, "ground_state": {"method": "r²SCAN+rVV10", "program": "dft", "energy_above_hull_meV_per_atom": 0, "magnetic_order": "none"}, "notes_on_the_results": {"notes": ["By Löwdin's projections, Bi's p orbital along the axis of Vzz holds 1.59 electrons, and the two across it 1.56 each on average. These counts move charge from anions to cations, so they compare only between sites with like neighbours, and to about 0.03 electron. In our tests an imbalance of under 0.2 electron followed the gradient poorly."]}, "run_times": {"this_property": ["r²SCAN+rVV10 single point with electric field gradients (8 atoms, 196 k-points, 800 eV cutoff): 95 s on 4 vCPUs (Intel Xeon).", "r²SCAN+rVV10 single point (8 atoms, 196 k-points): 37 s on 4 vCPUs (Intel Xeon).", "Together these used 8.8 vCPU-minutes."]}}